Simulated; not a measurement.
{"material": "amorphous Ge₅₀Pb₃₆Al₁₄ oxide", "nominal_atomic_percent": {"Al": 5.45, "Ge": 19.46, "O": 61.09, "Pb": 14.01}, "how_its_cells_were_made": "The learned potential PET-MAD-S 1.6 cooled 6 melts of about 100 atoms (starting temperature 3400 to 3800 K) at 76 to 84 K/ps, with its pressure corrected to DFT's, to 45% of their starting temperature, and then to 300 K in a few ps. VASP, in r²SCAN+rVV10 without spin, then relaxed each glass's atoms and volume at 0 K. Springs kept the hot anions from pairing. So fast a quench leaves more disorder than a real glass has, and the composition may really crystallise or unmix.", "cell": "Number 6 of 6. One cell's values scatter about the glass's.", "atoms_in_the_cell": {"Al": 4, "Ge": 20, "O": 60, "Pb": 14}, "structure": {"method": "A learned potential's quench, last relaxed in r²SCAN+rVV10 by our DFT code.", "cubic_cell_side_angstrom": 11.712, "positions_angstrom": {"Al": [[9.03, 6.57, 9.8], [11.53, 3.77, 1.87], [2.03, 6.6, 4.32], [4.28, 11.59, 3.54]], "Ge": [[3.99, 10.88, 6.7], [9.96, 10.21, 3.68], [10.6, 2.31, 8.2], [10.94, 5.02, 4.41], [5.87, 3.66, 7.14], [3.38, 8.93, 2.47], [3.53, 7.66, 6.67], [2.9, 4.32, 2.26], [3.65, 5.29, 8.6], [2.98, 7.0, 0.13], [2.34, 3.48, 10.7], [8.89, 9.49, 9.64], [7.73, 1.83, 10.1], [9.27, 10.44, 0.78], [10.68, 7.78, 4.48], [5.94, 10.09, 1.41], [11.03, 0.38, 5.93], [10.45, 1.39, 11.46], [8.65, 4.48, 8.29], [0.22, 5.71, 11.2]], "O": [[0.13, 11.04, 7.03], [10.62, 6.48, 10.41], [3.07, 9.36, 6.86], [10.79, 11.42, 0.19], [4.69, 11.14, 5.15], [9.45, 11.24, 2.37], [9.05, 6.32, 8.04], [7.53, 4.3, 6.95], [0.42, 1.15, 4.83], [8.72, 1.72, 11.57], [10.53, 8.16, 6.19], [8.68, 2.67, 8.86], [1.46, 6.96, 10.87], [2.57, 5.79, 1.31], [0.28, 6.55, 3.91], [0.22, 4.44, 5.7], [1.36, 3.5, 2.72], [3.45, 4.85, 10.32], [3.02, 10.59, 2.8], [11.42, 5.32, 1.08], [5.38, 10.33, 11.5], [2.03, 6.93, 6.06], [11.48, 9.28, 3.77], [9.65, 6.23, 4.61], [8.51, 10.65, 10.91], [6.27, 2.65, 10.59], [9.74, 11.17, 5.1], [4.54, 7.17, 11.15], [4.92, 3.99, 5.76], [10.94, 1.5, 9.78], [8.17, 9.61, 8.06], [2.57, 8.53, 0.95], [5.34, 4.76, 8.51], [0.59, 2.09, 7.68], [5.7, 11.46, 2.47], [2.46, 4.44, 7.69], [5.13, 8.73, 2.21], [2.77, 3.11, 0.65], [3.54, 7.04, 8.38], [9.87, 1.33, 6.91], [10.38, 4.07, 7.99], [8.15, 7.98, 10.32], [10.62, 9.29, 9.48], [5.31, 10.71, 7.85], [10.43, 3.91, 3.22], [3.0, 0.51, 7.22], [0.76, 4.24, 10.38], [7.65, 9.56, 1.42], [2.91, 7.95, 3.76], [5.79, 2.01, 7.63], [3.52, 1.43, 3.19], [10.14, 8.88, 0.89], [2.98, 5.19, 3.91], [11.33, 2.38, 0.83], [2.67, 2.13, 9.74], [9.09, 8.61, 3.76], [4.64, 3.99, 2.26], [8.13, 5.04, 9.95], [5.0, 7.19, 5.94], [7.23, 0.38, 9.3]], "Pb": [[1.42, 0.39, 8.87], [1.33, 0.97, 2.71], [4.77, 1.97, 1.32], [5.99, 4.85, 10.97], [0.31, 9.32, 11.32], [5.56, 8.82, 9.88], [8.19, 7.78, 6.54], [2.15, 2.66, 5.96], [0.48, 5.59, 7.61], [8.55, 7.52, 1.74], [0.36, 8.97, 7.61], [5.27, 5.56, 4.27], [4.85, 0.86, 9.4], [7.31, 0.05, 7.07]]}}, "density": {"method": "The volume that VASP's r²SCAN+rVV10 gave after the learned potential's quench.", "known_error": "It was 4% from the measured density (root mean square) in 45 oxide glasses and dense films.", "g_per_cm3": 5.6}, "thermal_conductivity": {"method": "Calculated by the harmonic theory of Allen and Feldman, in r²SCAN+rVV10 without spin, by our plane-wave PAW DFT code. That relaxed the cell's atoms again at its volume, to 0.003 eV/Å, and found its force constants by perturbation theory, at 500 eV and Γ. They were interpolated to 4×4×4 wavevectors, with the long-ranged forces of the Born charges. A mode's diffusivity sums its couplings to the others by the heat flux, and we gave that sum's delta function a Gaussian's standard deviation of 1 meV, which is four spacings of the lower half of the modes. The modes have Bose–Einstein statistics, and the structure is frozen at every temperature. Anharmonicity, the long free paths of sound waves, any electrons' heat and a film's interfaces are left out.", "known_error": "It usually reads low, and it failed its check on films. For about 55 bulk oxide glasses at room temperature, it gave a median 0.8 of the measured value, and 0.65 to 1.1 for eight in ten. About a quarter of those were measured as diffusivities, which we multiplied by our own heat capacities. For 19 oxide and nitride films the median was 0.8 too, but that range was 0.5 to 1.6, and it predicted the changes between one laboratory's films no better than assuming none. In–Zn and In–Ga–Zn oxides read 0.45 to 0.75, and no oxide of Hf or Zr could be checked. Other temperatures are nearly unchecked, and the cold values can be much lower still, as Si₃N₄'s was at 100 K.", "at_300_k_w_per_m_k": 0.406, "along_x_y_and_z_at_300_k_w_per_m_k": [0.364, 0.452, 0.403], "by_temperature_w_per_m_k": {"100 K": 0.243, "150 K": 0.31, "200 K": 0.354, "250 K": 0.384, "300 K": 0.406, "400 K": 0.435, "500 K": 0.451, "600 K": 0.461}}, "dielectric_response": {"method": "Perturbation theory in r²SCAN+rVV10 by our DFT code, on a shifted 2×2×2 mesh, with the ions' part from the harmonic modes at Γ. One soft mode can dominate that part in a cell.", "known_error": "These weren't themselves checked against measurements. In 356 oxide cells both constants were a median 2% above those of a method in VASP, whose static constant erred by about 25% against measured oxides. That one was 1.6 to 1.8 times too high for five of nine films with much La or Zr, and only 0.4 to 0.6 of the four highest measured constants, those of Nb₂O₅, SrTa₂O₆, LaLuO₃ and a bismuth borate.", "electronic_dielectric_constant": 3.48, "static_dielectric_constant": 11.5, "mean_born_charges_e": {"Al": 2.71, "Ge": 3.36, "O": -1.97, "Pb": 2.85}}, "run_times": ["r²SCAN+rVV10 relaxation, perturbation theory with a field and Allen–Feldman sums in our DFT code (98 atoms): 746 s on 16 vCPUs (AMD EPYC)."]}